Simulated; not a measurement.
{"formula": "TiPtAuAl", "space_group": "F-43m", "property": "band gap", "method": {"name": "HSE06, without phonons or spin–orbit coupling", "program": "dft", "known_error": "In our tests HSE06 closed several narrow gaps, of up to 0.3 eV, and an optical one of 0.75 eV. A zero can also be false where the real crystal has a lower symmetry."}, "structure": {"cell": {"a": 6.324}, "sites": [["Ti", "4a", 0, 0, 0], ["Pt", "4c", 0.25, 0.25, 0.25], ["Au", "4d", 0.75, 0.75, 0.75], ["Al", "4b", 0.5, 0.5, 0.5]], "relaxed_in": "r²SCAN", "starting_structure": "a calculated one from the Alexandria database"}, "values": {"band_gap_eV": 0.0, "band_gap_with_spin_orbit_eV": null}, "ground_state": {"method": "r²SCAN", "program": "dft", "energy_above_hull_meV_per_atom": 105, "band_gap_eV": 0.0, "band_gap_with_spin_orbit_eV": 0.0, "magnetic_order": "none"}, "notes_on_the_results": {"notes": ["HSE06 with spin–orbit coupling wasn't run, since so plain a metal would have no gap with it either."]}, "run_times": {"this_property": ["HSE06 single point with band energies (4 atoms, 6×6×6 k-mesh, bands at 3 k-points): 11 s on 16 vCPUs (AMD EPYC)."]}}